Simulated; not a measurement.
{"formula": "Ba2AuZnSn2", "space_group": "P-6m2", "property": "orbital make-up of the electronic states", "method": {"name": "r²SCAN, with Löwdin's projections of the states", "program": "our DFT code", "known_error": "In our tests on 61 crystals, our DFT code and VASP agreed within 0.05 eV on a centre and 1 point on a share nine times in ten, but another choice of orbitals often changes a share by 10 to 60% of itself, and typically moves a centre by 0.1 eV, or by 0.3 for an early metal's d and 0.7 for a metal's p."}, "notes": ["Our DFT code projects the states on free atoms' orbitals, made orthogonal by Löwdin's method, and our own script averages over energy, so counts and shares are approximate.", "A shell's centre is the mean energy of the middle 80% of its filled states, over all its element's atoms, and its marks are the means around their 10% and 90% points. Its count includes its share of the bonds, so a formally empty shell has one too.", "In our tests against measurement (in arXiv:1505.05245 and arXiv:2007.11150), r²SCAN put the d states of Zn and Cd 1.6 to 3.2 eV too high.", "Energies are from the Fermi level, and states are counted down to −12 eV, or −17 for Ba 5p, Zn 3d, Sn 5s and Sn 5p. A shell may have gaps between its marks, so its centre is a mean and needn't be a level. Weight in a distant band can pull a mark far out, and the centre too.", "Densities of states are of both spins, and are converged to about 5%, except beside narrow peaks and in dips. Those at the Fermi level are averaged over about 0.1 eV, so beside a steep edge they take in its tail.", "The rest of the states lies in shells that aren't named, such as most elements' outer s, or in no orbital, as between the atoms. Most metals' empty p shells aren't projected on, so their neighbours' counts and shares take in part of that weight.", "The empty d shell of Ba is projected on for the shares, and not for the counts.", "The d shell of Ba is wide enough to take in part of the neighbours' states, so its weight at the Fermi level can be too high.", "These states are calculated without spin–orbit coupling, which would split Au 5d, Ba 5p and Sn 5p."], "values": {"filled_shells": {"Ba 5p": {"electrons_per_atom": 6.0, "centre_eV": -13.6, "lower_mark_eV": -13.7, "upper_mark_eV": -13.5}, "Au 5d": {"electrons_per_atom": 9.7, "centre_eV": -4.4, "lower_mark_eV": -5.1, "upper_mark_eV": -3.6}, "Zn 3d": {"electrons_per_atom": 10.0, "centre_eV": -7.18, "lower_mark_eV": -7.5, "upper_mark_eV": -6.9}, "Sn 5s": {"electrons_per_atom": 1.7, "centre_eV": -6.89, "lower_mark_eV": -8.1, "upper_mark_eV": -2.8}, "Sn 5p": {"electrons_per_atom": 3.9, "centre_eV": -1.51, "lower_mark_eV": -4.8, "upper_mark_eV": -0.2}}, "states_at_the_fermi_level_per_eV_per_atom": 0.53, "mean_states_per_eV_per_atom_in_ranges_from_the_fermi_level": {"−1.5 to 0 eV": 0.74, "−0.3 to 0 eV": 0.85, "0 to 0.3 eV": 0.26, "0 to 1.5 eV": 0.4}, "shares_at_the_fermi_level_percent": {"Sn 5p": 60, "Ba 5d": 25, "Au 5d": 6, "Sn 5s": 1, "the rest": 8}, "states_at_the_fermi_level_per_eV_per_atom_of_its_element": {"Ba 5d": 0.39, "Au 5d": 0.19, "Zn 3d": 0.008, "Sn 5s": 0.018, "Sn 5p": 0.96}}, "structure": {"cell": {"a": 4.697, "c": 10.073}, "sites": [["Ba", "2g", 0, 0, 0.2449], ["Au", "1c", "1/3", "2/3", 0], ["Zn", "1f", "2/3", "1/3", 0.5], ["Sn", "1d", "1/3", "2/3", 0.5], ["Sn", "1e", "2/3", "1/3", 0]], "relaxed_in": "r²SCAN", "starting_structure": "a calculated one from the Open Quantum Materials Database"}, "ground_state": {"method": "r²SCAN", "program": "our DFT code", "energy_above_hull_meV_per_atom": 11, "magnetic_order": "none"}, "notes_on_the_results": {"notes": ["Within 1.5 eV of the Fermi level the density of states, per eV and atom and averaged over about 0.1 eV, is highest (1.25) at −0.45 eV. It stays above half of that from −0.62 to −0.03 eV. Within 1.5 eV of the Fermi level it is lowest (0.13) at +0.40 eV."]}, "run_times": {"this_property": ["Our DFT code, r²SCAN single point with density of states, 2 runs (6 atoms, 324 k-points, 1,792-point k-mesh for the density of states): 56 to 67 s each on 4 vCPUs (AMD EPYC).", "Of these, the runs added for the analysis of the shells (methods run: r²SCAN) used 3.7 vCPU-minutes.", "Of these, the runs added for the analysis of the Fermi level (methods run: r²SCAN) used 4.5 vCPU-minutes.", "A calculation may also rest on runs that weren't added for it."]}}